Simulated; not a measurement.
{"formula": "Sr2Cu5Al5", "space_group": "Pmmm", "property": "orbital make-up of the electronic states", "method": {"name": "r²SCAN, with Löwdin's projections of the states", "program": "our DFT code", "known_error": "In our tests on 61 crystals, our DFT code and VASP agreed within 0.05 eV on a centre and 1 point on a share nine times in ten, but another choice of orbitals often changes a share by 10 to 60% of itself, and typically moves a centre by 0.1 eV, or by 0.3 for an early metal's d and 0.7 for a metal's p."}, "notes": ["Our DFT code projects the states on free atoms' orbitals, made orthogonal by Löwdin's method, and our own script averages over energy, so counts and shares are approximate.", "A shell's centre is the mean energy of the middle 80% of its filled states, over all its element's atoms, and its marks are the means around their 10% and 90% points. Its count includes its share of the bonds, so a formally empty shell has one too.", "Energies are from the Fermi level, and states are counted down to −12 eV, or −17 for Al 3p. A shell may have gaps between its marks, so its centre is a mean and needn't be a level. Weight in a distant band can pull a mark far out, and the centre too.", "Densities of states are of both spins, and are converged to about 5%, except beside narrow peaks and in dips. Those at the Fermi level are averaged over about 0.1 eV, so beside a steep edge they take in its tail.", "The rest of the states lies in shells that aren't named, such as most elements' outer s, or in no orbital, as between the atoms. Most metals' empty p shells aren't projected on, so their neighbours' counts and shares take in part of that weight.", "The empty d shell of Sr is projected on for the shares, and not for the counts.", "The d shell of Sr is wide enough to take in part of the neighbours' states, so its weight at the Fermi level can be too high."], "values": {"filled_shells": {"Cu 3d": {"electrons_per_atom": 9.8, "centre_eV": -3.26, "lower_mark_eV": -4.1, "upper_mark_eV": -2.3}, "Al 3p": {"electrons_per_atom": 2.7, "centre_eV": -2.86, "lower_mark_eV": -6.7, "upper_mark_eV": -0.4}}, "states_at_the_fermi_level_per_eV_per_atom": 0.39, "mean_states_per_eV_per_atom_in_ranges_from_the_fermi_level": {"−1.5 to 0 eV": 0.47, "−0.3 to 0 eV": 0.43, "0 to 0.3 eV": 0.35, "0 to 1.5 eV": 0.26}, "shares_at_the_fermi_level_percent": {"Al 3p": 46, "Sr 4d": 23, "Cu 3d": 12, "the rest": 19}, "states_at_the_fermi_level_per_eV_per_atom_of_its_element": {"Sr 4d": 0.54, "Cu 3d": 0.11, "Al 3p": 0.43}}, "structure": {"cell": {"a": 4.115, "b": 5.442, "c": 9.38}, "sites": [["Sr", "1a", 0, 0, 0], ["Sr", "1g", 0, 0.5, 0.5], ["Cu", "1d", 0.5, 0, 0.5], ["Cu", "2q", 0, 0, 0.3385], ["Cu", "2r", 0, 0.5, 0.1684], ["Al", "1f", 0.5, 0.5, 0], ["Al", "4v", 0.5, 0.249, 0.2579]], "relaxed_in": "r²SCAN", "starting_structure": "a calculated one from the Alexandria database"}, "ground_state": {"method": "r²SCAN", "program": "our DFT code", "energy_above_hull_meV_per_atom": 48, "magnetic_order": "none"}, "notes_on_the_results": {"notes": ["Within 1.5 eV of the Fermi level the density of states, per eV and atom and averaged over about 0.1 eV, is highest (0.54) at −0.65 eV. Within 1.5 eV of the Fermi level it is lowest (0.19) at +0.95 eV."]}, "run_times": {"this_property": ["Our DFT code, r²SCAN single point with density of states, 2 runs (12 atoms, 252 k-points, 1,344-point k-mesh for the density of states): 22 to 26 s each on 16 vCPUs (AMD EPYC).", "Of these, the runs added for the analysis of the shells (methods run: r²SCAN) used 5.9 vCPU-minutes.", "Of these, the runs added for the analysis of the Fermi level (methods run: r²SCAN) used 6.9 vCPU-minutes.", "A calculation may also rest on runs that weren't added for it."]}}